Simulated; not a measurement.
{"step": "Rh(acac)(CO)2* → Rh(CH3C(O)CHC(CH2)O)(CO)2* + H*", "covered_by": "H*, 16 in the cell, or 10.2 a nm²", "abbreviations": {"acac": "acetylacetonate, C5H7O2"}, "face": "Rh(111)", "about": "Part of a network of reactions for the thermal atomic layer deposition of Rh on itself. The slab was cut from the crystal at rev-vdW-DF2's lattice (a = 3.811 Å), and is 6.6 Å thick, with its lowest 50% of atoms held. In rev-vdW-DF2's tests of this slab with Cl, CO and an adatom, a finer k-mesh than the energies' moved an energy of adsorption by up to 0.01 eV (0.6%), a wider cell (where the site was the same) by 0.04 eV (2.1%), and more held layers by 0.06 eV (3.0%), where the percentages are of those energies' mean size. The clean slab has no moment in rev-vdW-DF2, but r²SCAN+rVV10 has a magnetic state that is 3 meV an atom lower, which isn't used.", "method": "Plane-wave PAW DFT in our DFT code. rev-vdW-DF2 made the structures and vibrations, from starts that learned potentials proposed, and r²SCAN+rVV10, optB88-vdW and RPBE are single points on those structures. optB88-vdW is close kin to rev-vdW-DF2, so their agreement shows little. RPBE has no dispersion, so it binds large fragments too weakly, to the slab and to each other. A star marks what is adsorbed. Energies are electronic, with no zero-point energy unless they say so. PET-MAD ran with D3 dispersion. The slab is Rh100, with its lowest 50 atoms held, in a cell of 1.57 nm² by 25 Å, with a dipole correction. Its k-mesh is 2×2 shifted for structures and 3×3 for energies, which are extrapolated from a Gaussian smearing of 0.2 eV. Each energy had a search for lower electronic states. rev-vdW-DF2's also tested for a magnet, and the other methods have spin only where it found one. In a bond or a structure the slab's atoms are marked (s) and the layer's (l), and z is from the slab's highest atom under the layer alone. Atoms count as bonded within 1.22 times the sum of their covalent radii plus 0.1 Å, and hollows of different stacking aren't told apart. Wavenumbers are with the slab held still, so by the reduced mass the stretch of a bond to one of its atoms is too low, by up to about half where that atom is much the lighter. The layer is held still too, so the stretch of a heavy atom's bond to one of its light atoms can be several times too low. The layer's copies are spectators, and whatever the equation names is added to them. Every structure has that same count, which stay whole on the slab but are arranged anew, and its energy is taken against the layer alone, as its own search arranged it, which needn't be the lowest way. What is added can squeeze the spectators into the rest of a small cell, which can cost more than on a wide face at this coverage. Only a metal atom that is added, bare or in a complex, may bond to spectators, and not if one of its ligands is their like. Any other bond to one counts as another species, and so as another step. Whether such a layer would form, or last at a process's temperature, isn't tested here. Each reactant and product is at its lowest found, in a cell of its own with the whole layer. But Rh(acac)(CO)2* was sought by landing the free molecule, so a lower form may lie behind a barrier. A path may pass through such a form, and the values still count from the given one.", "the_layer_alone_in_rev-vdW-DF2": {"copies_by_their_bonds": {"H to 3 Rh": 16}}, "search": "The learned potential PET-MAD began 18 scans and 40 guesses with the bonds half made, tried tops in 64 further arrangements of the spectators, and refined the lowest. DFT tried 3 of its lowest paths, and a lower one may exist. Moves between sites, of the spectators too, are taken to be faster than the step.", "known_errors": ["Against 15 barriers of small molecules on Ru, Rh, Ir and NiAl, derived from measurements (three are those of functionals that match molecular beams, one of them RPBE), the mean absolute error was 0.41 eV (46% of the mean size) in rev-vdW-DF2, 0.50 (55%) in r²SCAN+rVV10, 0.35 (39%) in optB88-vdW and 0.16 (18%) in RPBE. On average rev-vdW-DF2 put the 7 from the gas 0.56 eV (77%) too low, the 5 splittings on the surface 0.29 eV (31%) too low and the 3 recombinations 0.28 eV (22%) too high. In rev-vdW-DF2, 29 differences between them of over 0.2 eV (0.87 on average) were 58% off, and 86% had the right sign. So rev-vdW-DF2 missed our pass mark (0.2 eV and 25%, with differences under 50% off and 85% right in sign). RPBE met it. Trends between faces are barely tested. No measured case had a halogen, a precursor or a large ligand, or was on Mo or a silicide.", "In all 26 whole reactions that were checked against tabulated enthalpies (of metal halides, carbonyls and RuO₄), all four methods put the way from the gaseous precursor to the film too far uphill, by a mean 1.6 to 1.9 eV a molecule (47% to 57% of the mean size). Their spread doesn't show this error, and how it's shared among the steps is unknown.", "That check is of clean faces. Among spectators only two values were checked, water's binding among O on Ru and CO's barrier to burning among O on Rh (with 0.44 of a layer, against the measured 0.5), and the mean absolute error was 0.18 eV (20% of the mean size) in rev-vdW-DF2, 0.33 (37%) in r²SCAN+rVV10, 0.18 (21%) in optB88-vdW and 0.27 (30%) in RPBE. These are too few for a pass.", "A lower arrangement may exist. A fragment that is no step's reactant has seldom had such a start.", "Of 161 random states and tops on covered faces, a search twice as long from another seed found one lower by over 0.1 eV for 29 (18%), by 1.12 eV at most, and only a higher one for 25. It found one for 1 of the 2 that had none.", "In 14 random cases with no spin in the narrower cells, VASP's r²SCAN+rVV10 gave the saddles' heights over their two ends within 0.008 eV of this program's on average (1.0% of their mean size), and 0.04 eV at worst."], "outcome": "The top is a saddle that was converged on DFT's forces, with a negative curvature along its mode. DFT relaxations from its two sides gave the structures before and after it. Those could stop at 0.05 eV/Å, so either may be a shelf and no true minimum.", "top_above_the_reactants_eV": {"covered": {"rev-vdW-DF2": 0.43, "r²SCAN+rVV10": 0.35, "optB88-vdW": 0.56, "RPBE": 0.7, "range": "0.35 eV, 69% of their mean size (0.21 eV without RPBE)"}, "clean": {"rev-vdW-DF2": 0.35, "r²SCAN+rVV10": 0.33, "optB88-vdW": 0.43, "RPBE": 0.42}}, "top_above_the_free_molecule_eV": {"covered": {"rev-vdW-DF2": -2.48, "r²SCAN+rVV10": -3.17, "optB88-vdW": -2.4, "RPBE": 0.3, "range": "3.47 eV, 166% of their mean size (0.77 eV without RPBE)", "signs": "differ, but only by RPBE's"}, "clean": {"rev-vdW-DF2": -2.92, "r²SCAN+rVV10": -3.62, "optB88-vdW": -2.84, "RPBE": -0.25}}, "rise_of_the_top_from_the_clean_face_eV": {"rev-vdW-DF2": 0.44, "r²SCAN+rVV10": 0.45, "optB88-vdW": 0.44, "RPBE": 0.55, "range": "0.11 eV, 23% of their mean size (0.01 eV without RPBE)", "signs": "agree"}, "entrance": "PET-MAD pressed the molecule through the layer onto the slab and lifted it off in several ways, and DFT relaxed only the highest point of the lowest one or two, with the height of its centre held and springs that keep its bonds from stretching far, which can raise it. A point whose layer then moved by over 0.8 Å is passed over, so the easiest way in may be lower. It lay 3.0 Å from the slab, and at -0.90 eV against the free molecule in rev-vdW-DF2. So no clear barrier over the gas was seen, but the potential may hide one further in.", "rates": {"about": "By transition-state theory, at kT/h over the highest in free energy of the top and the two sides, with no tunnelling, diffusion or count of equivalent paths. Where two fragments meet, a constant is per site, and is to be multiplied by both coverages. The adsorbate's atoms vibrate harmonically on a rigid slab, with imaginary modes and those under 50 cm⁻¹ raised to that, which understates the entropy of what is loosely bound. They leave out the layer's own vibrations and the entropy of its arrangements. The products apart have no energy here, so no rise to them is counted.", "°C": [200, 300, 400], "forward": {"rev-vdW-DF2_zero_point_change_to_the_top_eV": -0.16, "rev-vdW-DF2_prefactor_over_the_top_at_300_°C_per_s": "1.5e+12", "log10_rate_constant_per_s": {"rev-vdW-DF2": [9.3, 9.8, 10.2], "r²SCAN+rVV10": [10.1, 10.5, 10.8], "optB88-vdW": [7.9, 8.7, 9.2], "RPBE": [6.4, 7.4, 8.2], "range": [3.7, 3.1, 2.6], "range_without_RPBE": [2.2, 1.8, 1.6]}}, "from_the_gas": {"about": "Of an ideal gas that is trapped at every collision, and then either leaves or takes this step, on 15 sites a nm². It assumes a free way to where the path begins, which may be a ready hole in the layer, so the real chance may be orders of magnitude lower.", "collisions_per_site_and_s_at_10_Pa": [5000.0, 4600.0, 4200.0], "log10_chance_per_collision_if_the_way_in_is_free": {"rev-vdW-DF2": [0.0, 0.0, 0.0], "r²SCAN+rVV10": [0.0, 0.0, 0.0], "optB88-vdW": [0.0, 0.0, 0.0], "RPBE": [-9.2, -8.8, -8.5], "range": [9.2, 8.8, 8.5], "range_without_RPBE": [0.0, 0.0, 0.0]}}}, "in_rev-vdW-DF2": {"apart": {"Rh(acac)(CO)2*": "Rh to 3 Rh; C to 1 Rh (×3)", "H*": "H to 3 Rh"}, "along_the_path": {"before": {"eV_against_the_top_on_the_structures_mesh": -0.42, "parting_C11–H14_Å": 1.1, "bonded": "Rh to 3 Rh; C to 1 Rh (×3)"}, "top": {"eV_against_the_top_on_the_structures_mesh": 0.0, "parting_C11–H14_Å": 1.43, "bonded": "Rh to 3 Rh; C to 1 Rh (×5); H to 1 Rh"}, "after": {"eV_against_the_top_on_the_structures_mesh": -0.29, "parting_C11–H14_Å": 2.09, "bonded": "Rh to 3 Rh; C to 1 Rh (×4); H to 3 Rh"}}, "at_the_top": {"bonds_to_the_slab_Å": {"Rh1–Rh(s)": [2.54, 2.67, 2.74], "C8–Rh(s)": [2.23], "C10–Rh(s)": [2.46], "C11–Rh(s)": [2.33], "H14–Rh(s)": [1.75], "C16–Rh(s)": [1.96], "C18–Rh(s)": [1.94]}, "own_bonds_Å": {"C2–C6": 1.5, "Rh1–O7": 2.1, "C6–O7": 1.27, "C6–C8": 1.45, "C8–C10": 1.48, "C10–C11": 1.46, "Rh1–O15": 2.08, "C10–O15": 1.29, "Rh1–C16": 2.02, "C16–O17": 1.18, "Rh1–C18": 2.06, "C18–O19": 1.18}, "bader_charge_e": -0.3, "bader_charges_e": {"Rh1": 0.65, "C2": 0.01, "C6": 0.8, "O7": -1.07, "C8": -0.1, "C10": 0.72, "C11": -0.1, "O15": -1.07, "C16": 0.84, "O17": -1.08, "C18": 0.85, "O19": -1.08}, "work_function_eV": {"the_layer_alone": 5.46, "with_it": 5.04}, "wavenumbers_cm-1": "728i 53 66 79 89 104 113 146 151 163 177 211 220 233 250 276 290 302 366 378 391 397 414 441 444 458 487 543 576 643 667 805 888 916 933 983 1001 1045 1063 1159 1224 1338 1347 1388 1403 1407 1426 1474 1480 1815 1833 2941 3000 3013 3023 3055 3089", "to_the_nearest_spectators_Å": ["H13–H(l) 2.46", "H5–H(l) 2.57", "C8–H(l) 2.64"], "structure_Å": "Rh1 0.00 0.00 2.11; C2 -4.02 -0.88 3.56; H3 -3.95 -0.65 4.64; H4 -5.00 -0.53 3.20; H5 -3.95 -1.97 3.44; C6 -2.88 -0.20 2.88; O7 -1.76 -0.80 2.92; C8 -3.08 1.12 2.30; H9 -4.05 1.55 2.56; C10 -1.99 2.11 2.40; C11 -2.35 3.52 2.39; H12 -1.61 4.15 2.90; H13 -3.39 3.76 2.66; H14 -2.24 4.35 1.23; O15 -0.77 1.83 2.74; C16 0.72 -1.89 2.02; O17 1.07 -2.61 2.88; C18 1.89 0.81 2.07; O19 2.53 1.12 3.01; Rh(s) 0.45 -1.68 0.09; Rh(s) -0.91 0.68 -0.16; Rh(s) 1.78 0.71 0.14; Rh(s) -3.52 0.70 0.16; Rh(s) -2.23 3.00 0.12; H(l) -4.94 4.58 0.94; H(l) -3.59 -2.42 0.93; H(l) -4.98 -0.10 0.94"}}, "run_times": ["a search for a fragment's layers with the learned potential PET-MAD (137 atoms): 1,607 s on 16 vCPUs (AMD EPYC).", "anneals by molecular dynamics, and relaxations with a learned potential, and not DFT (116 atoms): 69 s on one shared H100.", "relaxations with a learned potential, and not DFT (116 atoms): 1 s on one shared H100.", "rev-vdW-DF2 relaxation of a slab in our DFT code, 4 runs (116 atoms): 57 to 90 s each on 16 vCPUs (AMD EPYC).", "rev-vdW-DF2 single point on a slab in our DFT code, with a search for lower electronic states, 4 runs (116 to 135 atoms): 55 to 940 s each on 16 vCPUs (AMD EPYC).", "a search for a fragment's poses with the learned potential PET-MAD (119 atoms): 940 s on 16 vCPUs (AMD EPYC).", "a search for a step's saddles with the learned potential PET-MAD, 2 runs (119 to 135 atoms): 1,053 to 1,456 s each on 16 vCPUs (AMD EPYC).", "a search for a fragment's poses among spectators with the learned potential PET-MAD (135 atoms): 1,061 s on 16 vCPUs (AMD EPYC).", "rev-vdW-DF2 search for a saddle and its ends in our DFT code, with the learned potential PET-MAD choosing the steps (135 atoms): 1,620 s on 16 vCPUs (AMD EPYC).", "r²SCAN+rVV10 single point on a slab in our DFT code, with a search for lower electronic states, 2 runs (116 to 135 atoms): 367 to 374 s each on 16 vCPUs (AMD EPYC).", "optB88-vdW single point on a slab in our DFT code, with a search for lower electronic states, 2 runs (116 to 135 atoms): 78 to 115 s each on 16 vCPUs (AMD EPYC).", "RPBE single point on a slab in our DFT code, with a search for lower electronic states, 2 runs (116 to 135 atoms): 70 to 95 s each on 16 vCPUs (AMD EPYC).", "rev-vdW-DF2 force constants of an adsorbate by finite differences in our DFT code, 4 runs (135 atoms): 855 to 1,371 s each on 16 vCPUs (AMD EPYC)."]}